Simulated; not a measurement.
{"formula": "In3AlP4", "space_group": "P-43m", "property": "lattice thermal conductivity", "of": {"temperature_K": 300}, "method": {"name": "the phonons' Boltzmann equation with three-phonon, four-phonon and isotope scattering, and wave-like tunnelling between branches, on forces from r²SCAN", "program": "The DFT code, phono3py 4.13 and FourPhonon 1.3, with our own scripts for the force constants", "known_error": "In our test of r²SCAN near 300 K on 44 crystals that are bonded in three dimensions, it lay typically 13% above single crystals' measured values and 50% above polycrystals', and one in ten was off by a factor of 2."}, "notes": ["In and Al are ordered here on sites with like surroundings, over which a real sample may mix them at random. The conductivity is the ordered model's. Scattering by disorder is left out, so the disordered alloy's may be several times lower, above all where it mixes unlike masses.", "The conductivity is a mean over directions, for the perfect lattice as it is at 0 K, whether or not that survives to this temperature.", "The force constants were fitted to the forces in 78 randomly displaced supercells, with Born charges found by perturbation theory with r²SCAN.", "The strongest bonds set the cubic forces' share, which says little of a loosely held atom.", "The carriers' medians are weighted by the heat that each mode carries, and that of the free path needn't be the product of the other two. These medians follow whichever modes still carry the heat, so more scattering can raise them.", "Branches are counted from the lowest at each wavevector.", "The phonons' mesh has 1,331 wavevectors, and a listed mode's share of the heat is that of all its equivalent wavevectors together. The modes nearest Γ also stand for the longer waves that the mesh misses, so their shares, and those of the lowest frequencies, depend on the mesh. The four-phonon rates are sampled at random, so the lifetime and share of a mode that is scattered mostly that way can be far off.", "The grains' walls are taken to scatter every phonon.", "Wavevectors q are in the reciprocal axes of the conventional cell.", "The remaining notes are on the crystal's structure and ground state.", "The gap in r²SCAN is typically 20 to 30% too narrow, by our tests."], "values": {"conductivity_W_per_m_K": 38, "isotopically_pure_conductivity_W_per_m_K": 38, "conductivity_in_100_nm_grains_W_per_m_K": 8.9, "lattice_thermal_diffusivity_mm2_per_s": 25, "isochoric_heat_capacity_MJ_per_m3_K": 1.51, "heat_carriers": {"median_free_path_nm": 430, "median_speed_km_per_s": 2.5, "median_lifetime_ps": 180, "percent_of_heat_capacity_that_carries_half_the_heat": 1.0}, "frequency_below_which_heat_is_carried_cm-1": {"50%": 50, "90%": 75}, "percent_of_heat_by_frequency_cm-1": {"0 to 20": 13, "20 to 30": 7, "30 to 40": 8, "40 to 50": 20, "50 to 60": 26, "60 to 70": 12, "70 to 80": 6, "80 to 90": 2, "90 to 100": 1, "over 100": 4}, "percent_of_heat_by_branch": {"1": 30, "2": 30, "3": 27, "4": 3, "5": 2, "6": 2, "7 to 24": 5}, "modes_that_carry_the_most_heat": [{"branch": 3, "at": "q = (1/11, 1/11, 0)", "equivalent_wavevectors": 12, "frequency_cm-1": 40, "speed_km_per_s": 5.1, "lifetime_ps": 410, "percent_of_heat": 8.7}, {"branch": 1, "at": "q = (1/11, 0, 0)", "equivalent_wavevectors": 6, "frequency_cm-1": 17, "speed_km_per_s": 3.2, "lifetime_ps": 1100, "percent_of_heat": 5.2}, {"branch": 2, "at": "q = (1/11, 0, 0)", "equivalent_wavevectors": 6, "frequency_cm-1": 17, "speed_km_per_s": 3.2, "lifetime_ps": 1100, "percent_of_heat": 5.2}, {"branch": 3, "at": "q = (2/11, 1/11, 0)", "equivalent_wavevectors": 24, "frequency_cm-1": 60, "speed_km_per_s": 4.5, "lifetime_ps": 180, "percent_of_heat": 4.4}, {"branch": 2, "at": "q = (3/11, 2/11, 1/11)", "equivalent_wavevectors": 48, "frequency_cm-1": 53, "speed_km_per_s": 2.5, "lifetime_ps": 240, "percent_of_heat": 3.5}, {"branch": 3, "at": "q = (1/11, 0, 0)", "equivalent_wavevectors": 6, "frequency_cm-1": 26, "speed_km_per_s": 4.9, "lifetime_ps": 300, "percent_of_heat": 3.4}, {"branch": 3, "at": "q = (1/11, 1/11, 1/11)", "equivalent_wavevectors": 8, "frequency_cm-1": 52, "speed_km_per_s": 5.2, "lifetime_ps": 240, "percent_of_heat": 3.1}, {"branch": 1, "at": "q = (1/11, 1/11, 0)", "equivalent_wavevectors": 12, "frequency_cm-1": 17, "speed_km_per_s": 2.3, "lifetime_ps": 720, "percent_of_heat": 3.1}], "heat_capacity_weighted_anharmonic_linewidth_percent_of_frequency": 0.53, "cubic_forces_at_classical_thermal_displacements_percent_of_harmonic": 17, "four_phonon_percent_of_heat_carrying_phonons_scattering": 17, "tunnelling_percent_of_conductivity": 0}, "structure": {"cell": {"a": 5.793}, "sites": [["In", "3c", 0, 0.5, 0.5], ["Al", "1a", 0, 0, 0], ["P", "4e", 0.2386, 0.2386, 0.2386]], "relaxed_in": "r²SCAN", "starting_structure": "a calculated one from the Alexandria database"}, "ground_state": {"method": "r²SCAN", "program": "dft", "energy_above_hull_meV_per_atom": 9, "magnetic_order": "none"}, "notes_on_the_results": {"notes": ["The conductivity would be 23% higher without four-phonon scattering, and 1% lower in the relaxation-time approximation.", "Our own correction for the longest sound waves, which phono3py's mesh samples poorly, gives 12% of the conductivity.", "A separate calculation of its harmonic spectrum, by frozen waves, found no imaginary mode at its own wavevectors."]}, "run_times": {"this_property": ["Drawing of randomly displaced supercells: 1 s on 4 vCPUs (AMD EPYC).", "r²SCAN single point, 36 runs: from 5 s (32 atoms, 12 k-points) to 13 s (40 atoms, 16 k-points) on 16 vCPUs (AMD EPYC), summing to 4.7 min.", "r²SCAN single point, 46 runs: from 10 s (24 atoms, 2×2×2 k-mesh) to 24 s (40 atoms, 6 k-points) on 4 vCPUs, summing to 11 min.", "r²SCAN DFPT permittivity and Born charges with their ground state (8 atoms, 5×5×5 k-mesh, 5×5×5 k-mesh for the density and further k-points of its own for the field's response): 28 s on 4 vCPUs (AMD EPYC).", "phono3py and FourPhonon, phonon Boltzmann transport with three-phonon scattering and randomly sampled four-phonon processes, after a fit of force constants to given forces (8 atoms, 1,331 three-phonon q-points): 91 s on 16 vCPUs (AMD EPYC).", "Together these used 2.5 vCPU-hours."]}}